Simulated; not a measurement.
{"formula": "Ca8PN4", "space_group": "F-43m", "property": "Bader charges", "method": {"name": "r²SCAN, with Bader's analysis of the density", "program": "our DFT code", "known_error": "In our tests on over 100 crystals, our DFT code's and VASP's mean charges of an element differed by 0.01 e in the median, and by about 0.3 e at most, in perchlorates, where our DFT code's match a calculation with all the electrons."}, "notes": ["A Bader charge is not an oxidation state: in a salt it's usually smaller, and in an alloy it also counts how the atoms share the space.", "Our own script averages the atoms' charges, and gives any maximum of the density on a bond between two like atoms of a non-metal or metalloid to those atoms.", "The remaining notes are on the crystal's structure and ground state.", "r²SCAN can choose the wrong magnetic order, or give one to a crystal that really has none."], "caution": "The crystal's structure or ground state is in some doubt; see the notes after the results.", "structure": {"cell": {"a": 10.54}, "sites": [["Ca", "16e", 0.1452, 0.1452, 0.1452], ["Ca", "16e", 0.6073, 0.6073, 0.6073], ["P", "4a", 0, 0, 0], ["N", "16e", 0.3771, 0.3771, 0.3771]], "relaxed_in": "r²SCAN", "starting_structure": "a calculated one from the Alexandria database"}, "values": {"mean_charges_e": {"Ca": 1.37, "P": -2.12, "N": -2.06}, "mean_basin_volumes_Å3": {"Ca": 16.1, "P": 52.3, "N": 23.9}, "electrons_outside_the_atoms_per_formula_unit": 0.55}, "ground_state": {"method": "r²SCAN", "program": "our DFT code", "energy_above_hull_meV_per_atom": 103, "magnetic_order": "ferromagnetic", "kind_of_order_is_decided_in_this_method": false}, "notes_on_the_results": {"notes": ["The density has maxima away from the nuclei, whose 0.55 electrons per formula unit belong to no atom.", "The basins leave out 6% of the cell, where the density is under 0.001 electrons per bohr³ or belongs to no atom.", "The remaining notes are on the crystal's structure and ground state.", "The magnetic order is undecided, since a rougher run with opposed spins, which are slight within the atomic spheres, ended near or below parallel spins and wasn't followed up.", "In r²SCAN, a gap as narrow as this crystal's is often half the real one, or less."]}, "run_times": {"this_property": ["Our DFT code, r²SCAN single point with Bader charges (13 atoms, 5×5×5 k-mesh, spin-polarised): 55 s on 4 vCPUs (Intel Xeon)."]}}